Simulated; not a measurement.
{"film": "ZrAl3", "face": "D0₂₃-ZrAl₃(110)", "precursor": "ZrCp2Cl2", "co_reactants": ["Al(CH3)3", "H2"], "abbreviations": {"CpH": "cyclopentadiene, C5H6", "Cp": "cyclopentadienyl, C5H5"}, "about": "A calculated cycle of thermal atomic layer deposition (ALD), in growth on one face of the film itself, so it says nothing of nucleation on another material. Its values are calculated, and use a measurement only where they say so. The precursor and the process may never have been tried, and volatility wasn't calculated. * marks an adsorbed species, (g) a gas and (s) a solid. Formulas show which atoms are joined, and no multiple bonds.", "caveat": "In rev-vdW-DF2's tests of this slab with Cl, CO and an adatom, a finer k-mesh than the energies' moved an energy of adsorption by up to 0.03 eV (1.9%), a wider cell (where the site was the same) by 0.01 eV (0.7%), and more held layers by 0.05 eV (3.6%), where the percentages are of those energies' mean size. The film is taken to be this form of the crystal, though it may grow in another, or be amorphous.", "series": ["Thermal ALD on D0₂₃-ZrAl₃(110) with Al(CH3)3 and then H2, in which the metal's precursor changes", "Thermal ALD on D0₂₃-ZrAl₃(110) from ZrCp2Cl2, in which the co-reactant changes", "Thermal ALD from ZrCp2Cl2 and Al(CH3)3 and then H2, in which the film or its face changes"], "conditions": "ZrCp2Cl2 at 10 Pa for 2 s, then Al(CH3)3 at 100 Pa for 10 s, then H2 at 100 Pa for 10 s, each followed by 5 s in vacuum. Single Al(CH3)3 units are in equilibrium with larger molecules, which are taken to land as such units with no barrier.", "method": {"slab": "The slab was cut from the crystal at rev-vdW-DF2's lattice (a = 4.007, c = 17.296 Å), and is 8.6 Å thick, with its lowest 57% of atoms held and Al outermost. In rev-vdW-DF2 it had the lowest surface energy of 26 endings of 5 low-index faces that aren't polar, each in its smallest cell, at chemical potentials midway between those of the film's equilibria with its two neighbouring solids.", "dft": "Plane-wave PAW DFT in our DFT code. Each adsorbed fragment and each step was calculated alone on a slab about 11 to 14 Å wide. Learned potentials proposed poses and paths, and rev-vdW-DF2 gave the structures and the adsorbates' harmonic vibrations. r²SCAN+rVV10, optB88-vdW and RPBE are single points on those. optB88-vdW is close kin to rev-vdW-DF2, so their agreement shows little. RPBE has no dispersion, and can leave a molecule unbound on those structures, which acts as a false barrier to its landing, so its kinetics means little for bulky precursors.", "network": "The steps were listed by rule: the loss of each ligand, the scissions of small fragments, chosen transfers of H and of ligands, and the ways to volatile products. A step outside that list may be faster. A metal complex or silane that any of our cycles doses is taken only in the pose in which it lands, even where a step makes it on the face. Some have a form that is lower by 0.2 to about 2 eV, so such a step can be far too slow. A larger ligand breaks down only by the one or two routes that a rough search with the learned potential PET-MAD found easiest, and takes H in one order. That choice matters: for one Ru precursor, adding other cycles' carbon fragments cut the growth 7 to 600 times, and the precursor's own deposition thousands of times. The co-reactant by itself runs on all this cycle's steps, which depend on the precursor's ligands, so its own deposit, and whether growth counts as self-limited, can differ greatly between cycles on one face.", "rates": "Harmonic transition-state theory, on the adsorbates' own modes less a saddle's lowest, with those under 50 cm⁻¹ raised to that, and ideal gases with their full entropy. There's no tunnelling, and equivalent paths count once. Diffusion and a molecule's landing in its adsorbed state are assumed to have no barrier. An atom joins or leaves a solid, with no barrier, as a bare adatom. On a flat face a lone one usually lies well above the solid, so the last ligand may leave more easily at a real step or island. A metal atom can also do so with one of the face's O, as at a kink, and in a further run with one halogen. Either can give etching, which may or may not be real. Where DFT's layers of a compound film's own elements, or of Al or Zn, gather into islands, atoms also pass straight between those and the solids, which can speed etching as well as growth, though a step's values are a lone adatom's. Other atoms first have to leave theirs.", "simulation": "Our own mean-field rate equations, with 15 sites a nm² and nothing fitted to measurements, ran from the clean face for up to 100 cycles. Residues can go on building up for thousands, so even a growth that isn't marked as still changing may later fall, or stop. By-products never return, one with a metal, Si or B but no C or H leaves no faster than its vapour pressure in that functional allows (where it isn't also a reactant, and the calculated solids and 100 Pa of O2 can make it up; RPBE's is often many powers of ten above the others', and can give false etching), and the face keeps its structure. In a cycle, residues stay on top and block the face, and a solid that their chemical potentials favour is only noted. The precursor was also run by itself, on the steps that all its cycles on this face share, and once more with its metal's carbides, nitrides, oxides and phosphides free to grow and one atomic layer of the film within reach. Any carbon of its own can also become graphite, with no barrier, in a third such run, and in no other. In those three its own O, and its N except on a nitride, are crowded as its other fragments are. No other solid has a surface of its own, so the model can miss the growth of an oxide that ends a real window. The cycles ended sooner only where they repeated exactly, or were very slow to integrate. Any others are marked as still changing if their deposit varied by over 5% plus 0.005 atoms a nm² in the last 30, unless they swing. A swing's mean can depend on the time steps. The metal and each calculated compound of the film's two elements can grow, with no barrier to nucleation or to mixing, though a bare metal atom reaches a compound only through its pure solid, and one atomic layer of the earlier film can react in each cycle, or in the whole of a reactant's run by itself. Many windows rest on that depth. Bare foreign adatoms that are under 1e-20 a site name no solid, unless the face also holds islands of them, or bare carbon chains.", "crowding": "A fragment's binding weakens as in DFT's layers of it, or of one with the same two or more atoms other than H, and steeply beyond the densest, which a small cell can make too sharp for a large ligand. Any other, and NH3, is raised by the layer's spreading pressure times its van der Waals footprint, and if it's volatile by at most its binding. Any attraction in DFT's layers is left out, unless single atoms gather into islands. A gas with a calculated vapour pressure counts as volatile above 1e-4 Pa, a sharp switch that can itself start or stop the growth. Only this cycle's own layers lend their curves, so another cycle on this face may crowd the same fragment differently. A molecule that may lie on top of the layer takes almost no room, so one that evaporates slowly can pile up past a layer. A metal complex's saddle is raised as its reactants are, and any other by the mean of its two sides. There are no hydrogen bonds between unlike species, so NH3 and H2O are hindered too much. In 5678 of our rev-vdW-DF2 calculations of a fragment or a saddle in a layer of another, made after this rule was chosen, the mean rise was 0.52 eV, and 0.80 eV by this rule, whose mean error was 0.50 eV (77% of the rises' mean size). 40% of those layers were of O, CO, Cl or F, and 75% on pure metals. A full layer can jam, since a step's products need their whole size in it, which can give a false lack of growth. Growth can be very sensitive to those sizes: making one residue 7% smaller cut one cycle's a hundredfold, and giving fragments that differ only in H their own sizes, in place of one, moved some onsets by over 200 K, in several functionals alike. The model also assumes that H crowds only H, that bare metal atoms crowd only each other, that a co-reactant's own O, N, halogen, Si, B, Al or Zn species crowd only each other (but for O beside a halide or oxide precursor), and that all the rest crowd each other. In DFT's layers those groups do crowd each other. The assumption stands in for a real layer's defects and for reactions on top of it, so the groups' amounts can add up to more than a real face holds. One further run has a single group. Where a layer was calculated in two cells, and its lone fragment binds more strongly in the wider one than in the narrower, that gain is left out, as is any smaller repulsion."}, "checks_against_measurements": ["This model missed our pass mark against published processes (70% of each outcome right, and temperatures within 50 K, better than guessing their median and 75% in order). So did an earlier version, whose cases guided its changes. It ran at its own doses, on flat faces, and is fitted to no case, but wasn't built blind to any. Growth counted, self-limited or not, at any temperature that the paper tried, unless one foreign solid stayed favoured. The figures are rev-vdW-DF2's. Its new cases are too few for a pass. Of 6 processes that grew the metal, it grew it in 3, but all of those are just old cases with one more dose. In 6 that grew an oxide or a nitride, it grew no metal, but nothing else either. For 7 precursors, its temperatures of decomposition were a mean 219 K from the published ones (42% of the absolute temperature; +162 K with its sign), or 120 K (23%; +40 K) if their carbon can become graphite, against 85 K for guessing their median. Many of the published ones are only upper bounds, and one is disputed. On the old cases, which are no test of the changes, it grew the metal in 19 of the 24 that did (RPBE in 4, and rev-vdW-DF2 in 2 if every adsorbate crowds every other), and wrongly in 3 of the 11 that didn't. It was off by 78 K (16%; +58 K) in 18 lowest reported temperatures of growth, against 47 K for guessing, and by 267 K (50%; +255 K) in 8 of decomposition, or 126 K (24%; +37 K) with graphite, against 86 K. Temperatures outside 50 to 650 °C count as those ends, and without graphite 9 of the 15 precursors didn't decompose below 650 °C. Most of the processes that grew the metal burn the ligands of Ru, Rh or Ir, and none confirms the model's growth from a chloride, or of a silicide or an aluminide.", "The model also missed our pass mark on published processes for Co, Cu, Ni, Pt, W and four nitrides, with no silicide or aluminide among them. They were listed beforehand, but the model was then changed after runs on closely related cycles, and a few weren't calculated. In rev-vdW-DF2 it grew the metal in 13 of 15 that did (7 if every adsorbate crowds every other, and 4 in RPBE), though two of those were only a Cu precursor's own decomposition. The count stayed at 13 until more of nitrogen's steps were added, which made it 14, but that came after these results had been seen, so the gain is no test. It grew the metal in just 2 of 12 more that had been set aside as poorer tests. It grew a conducting nitride in 2 of 10 that did, and only from 450 °C. Of 28 that gave an oxide, another nitride or nothing, it wrongly grew the conductor in 11 (4 with that crowding), and nothing in 14. With O₂ or O₃ as the only co-reactant, all 12 processes of Co, Cu, Ni and W really gave oxides, but it gave the metal in 7. It was off by a mean 122 K (23% of the absolute temperature; +89 K with its sign) in 11 lowest reported temperatures of growth, most of all on the nitrides, against 79 K for guessing their median. In 11 temperatures of decomposition, many only bounds and none on Cu or Ni, it was off by 264 K (51%; +264 K), or 135 K (26%; +84 K) with graphite, against 66 K. Those figures count as 650 °C the 2 that didn't grow below that, and the 7 that didn't decompose (1 with graphite).", "Against the tabulated enthalpies of 26 whole reactions of 12 precursors (halides, carbonyls and RuO₄), for each molecule of precursor, the mean absolute error was 1.57 eV (47% of the mean size) in rev-vdW-DF2, 1.59 (47%) in r²SCAN+rVV10, 1.94 (57%) in optB88-vdW and 1.76 (52%) in RPBE. Every one was too far uphill in every method, so the methods' spread doesn't show this error. VASP repeated three of them in all but RPBE, and was a further 0.05 to 0.36 eV uphill (2% to 13% of the error). In rev-vdW-DF2, 93 differences between them of over 0.3 eV (5.1 on average) were 15% off, and 95% had the right sign. So rev-vdW-DF2 missed our pass mark (0.5 eV and 15%). For 3 that burn two precursors' ligands, the mean absolute error was 5.53 eV (8.9% of the mean size) in rev-vdW-DF2, 4.46 (7.1%) in r²SCAN+rVV10, 5.67 (9.1%) in optB88-vdW and 4.88 (7.8%) in RPBE. So rev-vdW-DF2 missed our pass mark (the same).", "Against 15 barriers of small molecules on Ru, Rh, Ir and NiAl, derived from measurements (three are those of functionals that match molecular beams, one of them RPBE), the mean absolute error was 0.41 eV (46% of the mean size) in rev-vdW-DF2, 0.50 (55%) in r²SCAN+rVV10, 0.35 (39%) in optB88-vdW and 0.16 (18%) in RPBE. On average rev-vdW-DF2 put the 7 from the gas 0.56 eV (77%) too low, the 5 splittings on the surface 0.29 eV (31%) too low and the 3 recombinations 0.28 eV (22%) too high. In rev-vdW-DF2, 29 differences between them of over 0.2 eV (0.87 on average) were 58% off, and 86% had the right sign. So rev-vdW-DF2 missed our pass mark (0.2 eV and 25%, with differences under 50% off and 85% right in sign). RPBE met it. Trends between faces are barely tested. No measured case had a halogen, a precursor or a large ligand, or was on Mo or a silicide.", "Against 9 binding energies of H, O and small molecules on Ru, Rh and Ir, derived from measurements, the mean absolute error was 0.33 eV (29% of the mean size) in rev-vdW-DF2, 0.49 (43%) in r²SCAN+rVV10, 0.33 (29%) in optB88-vdW and 0.29 (25%) in RPBE. In rev-vdW-DF2, all of them were too strong. RPBE's error is mostly that of NH₃ and two alkanes, which it binds too weakly or not at all. In rev-vdW-DF2, 7 differences between them of over 0.2 eV (0.61 on average) were 25% off, and 100% had the right sign. So rev-vdW-DF2 missed our pass mark (0.2 eV and 25%, with differences under 50% off and 85% right in sign). Trends between faces are barely tested. No measured case had a halogen, a precursor or a large ligand, or was on Mo or a compound."], "this_network": {"fragments": 78, "steps": {"with a saddle": 107, "with no saddle on their lowest proposed path": 3, "with an estimated top": 10, "dropped, since a fragment of theirs falls apart by itself": 1}, "layers": 13}, "how_steps_are_given": "Each functional's list is the reaction energy and the barrier (electronic, in eV), and log10 of the rate constant per second at 200, 300 and 400 °C. All are for the bare face, and count from reactants that lie apart, so crowding changes them. A rate is the constant times each reactant's coverage, and a landing's is for one site at its dose's pressure. The bonds and the prefactor are rev-vdW-DF2's, and the prefactor goes with the electronic barrier at 300 °C. The lists of fastest steps rank only scissions, chosen transfers and desorption, and not additions or most other reverse steps, which may be faster.", "cycle": {"simulation": "rev-vdW-DF2's at 400 °C", "outcome": "no growth of ZrAl3, with solid C favoured; the co-reactant by itself, from the clean face, goes on depositing its own metal", "route": "A closed route for one unit of film, which doesn't run at any useful rate. It's pieced together from the commonest steps in any of that simulation's cycles, with a preference for taking up a co-reactant and for ordinary by-products. On balance this route takes up no H2. It builds more of a large ligand than it takes up, by running that ligand's breakdown backwards. That is unlikely to be real, as the listed steps can make few other large molecules.", "net": {"reaction": "ZrCp2Cl2(g) + 47/4 Al(CH3)3(g) → ZrAl3(s) + 23/4 Al(CH3)2Cp(g) + AlCp(g) + 2 AlCl(g) + 95/4 H2(g)", "electronic energy, and free energy at 200, 300 and 400 °C with each gas at 1 bar, in eV": {"rev-vdW-DF2": [15.88, 3.77, 1.99, 0.17], "r²SCAN+rVV10": [19.25, 7.14, 5.37, 3.55], "optB88-vdW": [16.65, 4.54, 2.76, 0.94], "RPBE": [17.89, 5.77, 4.0, 2.18]}, "agreement": "The functionals agree on the sign at 300 °C, where they differ by up to 3.38 eV, or 96% of its mean size."}, "doses": [{"dose": "ZrCp2Cl2", "sum": "ZrCp2Cl2(g) + 3 Al* → AlCp(g) + Zr(Cp)* + 2 AlCl(g)", "steps": [{"step": "ZrCp2Cl2(g) → ZrCp2Cl2*", "rev-vdW-DF2": [-0.99, 0.0, 3.7, 3.6, 3.6], "r²SCAN+rVV10": [-1.04, 0.0, 3.7, 3.6, 3.6], "optB88-vdW": [-1.1, 0.0, 3.7, 3.6, 3.6], "RPBE": [-0.01, 0.0, -1.2, -1.0, -0.8]}, {"step": "ZrCp2Cl2* → ZrCp2Cl* + Cl*", "rev-vdW-DF2": [-0.54, 7.6, 8.3, 8.9], "r²SCAN+rVV10": [-0.48, 7.2, 8.0, 8.6], "optB88-vdW": [-0.5, 7.3, 8.1, 8.6], "RPBE": [-0.3, 0.84, 2.8, 4.4, 5.5], "bonds_at_the_saddle": "Zr–Cl 3.39 Å", "log10_prefactor": 11.8}, {"step": "ZrCp2Cl* → ZrCpCl* + (Cp)*", "rev-vdW-DF2": [-0.26, 5.6, 6.9, 7.9], "r²SCAN+rVV10": [-0.31, 5.6, 6.9, 7.9], "optB88-vdW": [-0.16, 0.85, 4.6, 6.1, 7.2], "RPBE": [-0.22, 0.99, 3.1, 4.9, 6.1], "bonds_at_the_saddle": "Zr–C 3.18 Å", "log10_prefactor": 13.6}, {"step": "ZrCpCl* → Zr(Cp)* + Cl*", "rev-vdW-DF2": [-0.09, 0.53, 7.4, 8.4, 9.1], "r²SCAN+rVV10": [-0.06, 0.61, 6.6, 7.7, 8.5], "optB88-vdW": [-0.09, 0.52, 7.5, 8.5, 9.2], "RPBE": [-0.23, 0.46, 8.2, 9.0, 9.6], "bonds_at_the_saddle": "Zr–Cl 3.46 Å", "log10_prefactor": 13.0}, {"step": "Al* + (Cp)* → Al(Cp)*", "rev-vdW-DF2": [0.04, 0.65, 5.8, 7.0, 7.8], "r²SCAN+rVV10": [-0.01, 0.72, 5.1, 6.4, 7.3], "optB88-vdW": [0.07, 0.67, 5.6, 6.8, 7.7], "RPBE": [-0.08, 0.67, 5.6, 6.8, 7.7], "bonds_at_the_saddle": "Al–C 2.47 Å", "log10_prefactor": 12.7}, {"step": "Al(Cp)* → AlCp(g)", "rev-vdW-DF2": [1.79, 1.79, -2.1, 1.0, 3.2], "r²SCAN+rVV10": [2.12, 2.12, -5.6, -1.9, 0.7], "optB88-vdW": [1.7, 1.7, -1.2, 1.8, 3.8], "RPBE": [1.19, 1.19, 4.3, 6.3, 7.7], "log10_prefactor": 16.7}, {"step": "Al* + Cl* → AlCl*", "times": "2", "rev-vdW-DF2": [0.34, 0.62, 6.2, 7.3, 8.1], "r²SCAN+rVV10": [0.29, 0.7, 5.2, 6.5, 7.5], "optB88-vdW": [0.33, 0.59, 6.4, 7.5, 8.3], "RPBE": [0.24, 0.61, 6.2, 7.4, 8.2], "bonds_at_the_saddle": "Al–Cl 2.81 Å", "log10_prefactor": 12.7}, {"step": "AlCl* → AlCl(g)", "times": "2", "rev-vdW-DF2": [1.86, 1.86, -3.5, -0.2, 2.0], "r²SCAN+rVV10": [2.34, 2.34, -8.6, -4.4, -1.5], "optB88-vdW": [1.77, 1.77, -2.5, 0.6, 2.8], "RPBE": [1.62, 1.62, -0.9, 1.9, 3.9], "log10_prefactor": 16.1}]}, {"dose": "Al(CH3)3", "sum": "Zr(Cp)* + 47/4 Al(CH3)3(g) → ZrAl3(s) + 23/4 Al(CH3)2Cp(g) + 3 Al* + 95/4 H2(g)", "steps": [{"step": "Zr(Cp)* → Zr(cyclo[CCHCHCHCH])* + H*", "rev-vdW-DF2": [0.56, 1.76, -4.6, -1.7, 0.4], "r²SCAN+rVV10": [0.59, 1.84, -5.6, -2.5, -0.3], "optB88-vdW": [0.58, 1.83, -5.4, -2.3, -0.1], "RPBE": [0.76, 1.98, -7.0, -3.6, -1.2], "bonds_at_the_saddle": "C–H 1.61 Å", "log10_prefactor": 13.8}, {"step": "Zr(cyclo[CCHCHCHCH])* → Zr* + cyclo[CCHCHCHCH]*", "rev-vdW-DF2": [1.69, 2.29, -10.9, -6.7, -3.7], "r²SCAN+rVV10": [1.77, 2.48, -12.9, -8.3, -5.1], "optB88-vdW": [1.63, 2.25, -10.5, -6.3, -3.4], "RPBE": [1.57, 2.3, -10.9, -6.7, -3.8], "bonds_at_the_saddle": "Zr–C 3.70 Å", "log10_prefactor": 13.5}, {"step": "Al(CH3)3(g) → Al(CH3)3*", "times": "47/4", "rev-vdW-DF2": [-1.23, 0.0, 5.0, 4.9, 4.9], "r²SCAN+rVV10": [-1.44, 0.0, 5.0, 4.9, 4.9], "optB88-vdW": [-1.17, 0.0, 5.0, 4.9, 4.9], "RPBE": [-0.35, 0.0, 2.8, 2.4, 2.1]}, {"step": "Al(CH3)3* → Al(CH3)2* + CH3*, with no saddle by assumption", "times": "47/4", "note": "Many starts of Al(CH3)3* fell apart as they relaxed on the learned potential PET-MAD, so the simulation lets it split and rejoin with no saddle, beside any path that has one. DFT didn't test that.", "reaction_energy_eV": {"rev-vdW-DF2": 0.03, "r²SCAN+rVV10": 0.13, "optB88-vdW": 0.02, "RPBE": -0.11}}, {"step": "Al(CH3)2* → Al(CH3)* + CH3*", "times": "47/4", "rev-vdW-DF2": [-0.11, 0.01, 12.6, 12.7, 12.7], "r²SCAN+rVV10": [-0.11, 0.04, 12.3, 12.4, 12.4], "optB88-vdW": [-0.12, 0.0, 12.7, 12.7, 12.7], "RPBE": [-0.23, 0.0, 12.7, 12.7, 12.7], "bonds_at_the_saddle": "Al–C 2.52 Å", "log10_prefactor": 12.7}, {"step": "Al(CH3)* → Al* + CH3*", "times": "6", "rev-vdW-DF2": [0.13, 0.81, 3.8, 5.2, 6.2], "r²SCAN+rVV10": [0.23, 0.9, 2.8, 4.4, 5.5], "optB88-vdW": [0.11, 0.82, 3.6, 5.1, 6.1], "RPBE": [0.17, 0.91, 2.7, 4.3, 5.5], "bonds_at_the_saddle": "Al–C 2.36 Å", "log10_prefactor": 12.3}, {"step": "CH3* → CH2* + H*", "times": "95/4", "rev-vdW-DF2": [-0.19, 1.27, -0.1, 2.0, 3.5], "r²SCAN+rVV10": [-0.21, 1.28, -0.2, 1.9, 3.4], "optB88-vdW": [-0.19, 1.35, -0.9, 1.3, 2.9], "RPBE": [-0.04, 1.44, -1.8, 0.6, 2.3], "bonds_at_the_saddle": "C–H 1.62 Å", "log10_prefactor": 13.2}, {"step": "CH2* → CH* + H*", "times": "95/4", "rev-vdW-DF2": [0.4, 1.18, 2.0, 3.9, 5.3], "r²SCAN+rVV10": [0.32, 1.28, 0.9, 3.1, 4.6], "optB88-vdW": [0.4, 1.22, 1.6, 3.6, 5.0], "RPBE": [0.58, 1.36, 0.1, 2.4, 4.0], "bonds_at_the_saddle": "C–H 1.75 Å", "log10_prefactor": 14.3}, {"step": "2 CH* → C2H2*", "times": "19/2", "rev-vdW-DF2": [-0.13, 0.97, 2.0, 3.8, 5.0], "r²SCAN+rVV10": [-0.02, 1.27, -1.2, 1.1, 2.8], "optB88-vdW": [-0.02, 1.03, 1.3, 3.3, 4.6], "RPBE": [-0.18, 0.96, 2.1, 3.9, 5.1], "bonds_at_the_saddle": "C–C 2.19 Å", "log10_prefactor": 12.3}, {"step": "C2H2* → CHC* + H*", "times": "19/2", "rev-vdW-DF2": [0.8, 1.63, -2.1, 0.7, 2.7], "r²SCAN+rVV10": [0.99, 1.89, -4.8, -1.6, 0.7], "optB88-vdW": [0.78, 1.61, -1.8, 0.9, 2.8], "RPBE": [0.84, 1.67, -2.4, 0.4, 2.4], "bonds_at_the_saddle": "C–H 1.92 Å", "log10_prefactor": 15.1}, {"step": "CHC* + CH* → CHCHC*", "times": "19/4", "rev-vdW-DF2": [-0.54, 0.82, 3.9, 5.4, 6.5], "r²SCAN+rVV10": [-0.48, 0.86, 3.4, 5.1, 6.2], "optB88-vdW": [-0.48, 0.84, 3.6, 5.2, 6.3], "RPBE": [-0.64, 0.81, 3.9, 5.5, 6.5], "bonds_at_the_saddle": "C–C 2.09 Å", "log10_prefactor": 12.6}, {"step": "CHCHC* + CHC* → CCHCHCHC*", "times": "19/4", "rev-vdW-DF2": [-0.3, 0.87, 3.7, 5.3, 6.4], "r²SCAN+rVV10": [-0.37, 0.97, 2.6, 4.4, 5.7], "optB88-vdW": [-0.36, 0.88, 3.5, 5.2, 6.3], "RPBE": [-0.44, 0.95, 2.8, 4.6, 5.8], "bonds_at_the_saddle": "C–C 2.12 Å", "log10_prefactor": 12.9}, {"step": "CCHCHCHC* → cyclo[CCCHCHCH]*", "times": "19/4", "rev-vdW-DF2": [-0.64, 0.34, 9.3, 10.0, 10.4], "r²SCAN+rVV10": [-0.59, 0.44, 8.2, 9.1, 9.6], "optB88-vdW": [-0.51, 0.4, 8.7, 9.4, 10.0], "RPBE": [-0.65, 0.3, 9.8, 10.3, 10.7], "bonds_at_the_saddle": "C–C 2.25 Å", "log10_prefactor": 13.0}, {"step": "cyclo[CCCHCHCH]* + H* → cyclo[CCHCHCHCH]*", "times": "19/4", "rev-vdW-DF2": [0.02, 1.0, 2.6, 4.5, 5.8], "r²SCAN+rVV10": [0.03, 0.97, 2.9, 4.7, 6.0], "optB88-vdW": [-0.04, 1.03, 2.3, 4.2, 5.6], "RPBE": [-0.32, 0.94, 3.1, 4.9, 6.2], "bonds_at_the_saddle": "C–H 1.59 Å", "log10_prefactor": 13.2}, {"step": "cyclo[CCHCHCHCH]* + H* → (Cp)*", "times": "23/4", "rev-vdW-DF2": [-0.28, 0.95, 3.2, 4.9, 6.1], "r²SCAN+rVV10": [-0.3, 0.99, 2.8, 4.5, 5.8], "optB88-vdW": [-0.25, 1.07, 1.9, 3.8, 5.2], "RPBE": [-0.3, 1.12, 1.4, 3.4, 4.9], "bonds_at_the_saddle": "C–H 1.67 Å", "log10_prefactor": 13.2}, {"step": "Al(CH3)* + (Cp)* → Al(CH3)(Cp)*", "times": "23/4", "note": "Its lowest proposed path had no saddle. Any further barrier is the height of a pose on that path over the lowest one.", "rev-vdW-DF2": [0.25, 0.25, 9.6, 10.1, 10.5], "r²SCAN+rVV10": [0.31, 0.31, 8.9, 9.5, 10.0], "optB88-vdW": [0.24, 0.24, 9.7, 10.2, 10.6], "RPBE": [0.41, 0.41, 7.9, 8.7, 9.3], "log10_prefactor": 12.3}, {"step": "Al(CH3)(Cp)* + CH3* → Al(CH3)2(Cp)*", "times": "23/4", "rev-vdW-DF2": [0.05, 0.05, 10.5, 10.6, 10.7], "r²SCAN+rVV10": [-0.04, 0.0, 11.4, 11.3, 11.3], "optB88-vdW": [0.08, 0.08, 10.2, 10.4, 10.5], "RPBE": [0.28, 0.28, 8.2, 8.7, 9.0], "bonds_at_the_saddle": "Al–C 2.35 Å", "log10_prefactor": 11.1}, {"step": "Al(CH3)2(Cp)* → Al(CH3)2Cp(g)", "times": "23/4", "rev-vdW-DF2": [1.44, 1.44, 4.2, 6.7, 8.5], "r²SCAN+rVV10": [1.59, 1.59, 2.7, 5.5, 7.4], "optB88-vdW": [1.38, 1.38, 4.9, 7.3, 9.0], "RPBE": [0.12, 0.12, 13.0, 13.1, 13.1], "log10_prefactor": 19.4}, {"step": "2 H* → H2*", "times": "95/4", "note": "Its top is the highest of several saddles.", "rev-vdW-DF2": [0.5, 1.0, 2.9, 4.7, 6.0], "r²SCAN+rVV10": [0.6, 1.1, 1.8, 3.8, 5.2], "optB88-vdW": [0.48, 1.07, 2.1, 4.1, 5.5], "RPBE": [0.38, 1.03, 2.6, 4.5, 5.8], "bonds_at_the_saddle": "H–H 1.08 Å", "log10_prefactor": 13.5}, {"step": "H2* → H2(g)", "times": "95/4", "rev-vdW-DF2": [0.06, 0.06, 11.4, 11.4, 11.3], "r²SCAN+rVV10": [0.05, 0.05, 11.5, 11.4, 11.4], "optB88-vdW": [0.07, 0.07, 11.3, 11.3, 11.2], "RPBE": [-0.01, 0.0, 12.1, 11.9, 11.8], "log10_prefactor": 11.9}, {"step": "Zr* → Zr(s)", "reaction_energy_eV": {"rev-vdW-DF2": -0.55, "optB88-vdW": -0.56, "RPBE": -0.34}}, {"step": "2/3 Zr(s) + Al* → 1/3 Zr2Al3(s)", "times": "3/2", "reaction_energy_eV": {"rev-vdW-DF2": -0.89, "r²SCAN+rVV10": -1.02, "optB88-vdW": -0.87, "RPBE": -0.86}}, {"step": "1/3 Zr2Al3(s) + Al* → 2/3 ZrAl3(s)", "times": "3/2", "reaction_energy_eV": {"rev-vdW-DF2": -0.47, "r²SCAN+rVV10": -0.51, "optB88-vdW": -0.44, "RPBE": -0.42}}]}]}, "competing_reactions": {"fastest_steps_of_each_reactant_and_ligand": {"ZrCp2Cl2*": [{"step": "ZrCp2Cl2* → ZrCp2Cl2(g)", "rev-vdW-DF2": [0.99, 0.99, 7.5, 9.1, 10.3], "r²SCAN+rVV10": [1.04, 1.04, 6.9, 8.7, 9.9], "optB88-vdW": [1.1, 1.1, 6.3, 8.2, 9.5], "RPBE": [0.01, 0.01, 13.0, 13.1, 13.1], "log10_prefactor": 17.8}, {"step": "ZrCp2Cl2* → ZrCp2Cl* + Cl*", "values": "as above"}, {"step": "ZrCp2Cl2* + Al(CH3)3* → ZrCp2Cl* + Al(CH3)3Cl*", "note": "Its top isn't a converged saddle, but is held where a learned potential's was.", "rev-vdW-DF2": [0.16, 0.6, 7.2, 8.3, 9.1], "r²SCAN+rVV10": [0.36, 0.83, 4.8, 6.4, 7.4], "optB88-vdW": [0.05, 0.4, 9.3, 10.1, 10.6], "RPBE": [0.12, 0.8, 5.1, 6.6, 7.7], "log10_prefactor": 13.6}], "Al(CH3)3*": [{"step": "Al(CH3)3* → Al(CH3)2* + CH3*", "note": "In DFT further bonds parted beyond its top.", "rev-vdW-DF2": [0.03, 0.03, 12.6, 12.6, 12.7], "r²SCAN+rVV10": [0.13, 0.13, 12.4, 12.4, 12.5], "optB88-vdW": [0.02, 0.02, 12.6, 12.6, 12.7], "RPBE": [-0.11, 0.01, 12.7, 12.7, 12.7], "bonds_at_the_saddle": "Al–C 2.56 Å", "log10_prefactor": 12.9}, {"step": "ZrCp2Cl2* + Al(CH3)3* → ZrCp2Cl* + Al(CH3)3Cl*", "values": "as above"}, {"step": "Al(CH3)3* → Al(CH3)3(g)", "rev-vdW-DF2": [1.23, 1.23, 5.9, 8.0, 9.4], "r²SCAN+rVV10": [1.44, 1.44, 3.6, 6.1, 7.8], "optB88-vdW": [1.17, 1.17, 6.4, 8.4, 9.8], "RPBE": [0.35, 0.35, 13.0, 13.1, 13.1], "log10_prefactor": 18.8}], "H2*": [{"step": "H2* → H2(g)", "values": "as above"}, {"step": "H2* → 2 H*", "note": "Its top is the highest of several saddles.", "rev-vdW-DF2": [-0.5, 0.49, 5.4, 6.1, 6.6], "r²SCAN+rVV10": [-0.6, 0.51, 5.2, 6.0, 6.5], "optB88-vdW": [-0.48, 0.59, 4.4, 5.3, 5.9], "RPBE": [-0.38, 0.65, 3.7, 4.7, 5.4], "bonds_at_the_saddle": "H–H 1.08 Å", "log10_prefactor": 10.4}, {"step": "H2* + Cl* → HCl* + H*", "note": "Its top is the highest of several saddles.", "rev-vdW-DF2": [1.34, 1.49, -5.1, -2.6, -0.8], "r²SCAN+rVV10": [1.38, 1.57, -6.0, -3.3, -1.4], "optB88-vdW": [1.39, 1.57, -6.0, -3.3, -1.4], "RPBE": [1.29, 1.59, -6.3, -3.5, -1.6], "bonds_at_the_saddle": "H–H 1.24 Å, H–Cl 1.44 Å", "log10_prefactor": 10.5}], "(Cp)*": [{"step": "(Cp)* → cyclo[CCHCHCHCH]* + H*", "rev-vdW-DF2": [0.28, 1.22, 1.5, 3.5, 4.9], "r²SCAN+rVV10": [0.3, 1.29, 0.8, 2.9, 4.4], "optB88-vdW": [0.25, 1.32, 0.5, 2.7, 4.2], "RPBE": [0.3, 1.41, -0.5, 1.8, 3.4], "bonds_at_the_saddle": "C–H 1.67 Å", "log10_prefactor": 14.2}], "CH3*": [{"step": "CH3* → CH2* + H*", "values": "as above"}, {"step": "CH3* → CH3(g)", "rev-vdW-DF2": [2.19, 2.19, -6.6, -2.8, -0.2], "r²SCAN+rVV10": [2.03, 2.03, -5.0, -1.5, 1.0], "optB88-vdW": [2.19, 2.19, -6.7, -2.8, -0.2], "RPBE": [1.84, 1.84, -3.0, 0.2, 2.4], "log10_prefactor": 16.4}]}, "the_precursor_alone": {"about": "One dose and purge of the precursor on the clean face at 400 °C, in rev-vdW-DF2's simulation.", "gases_given_off_less_taken_up_per_nm2": {"H2(g)": 2.9, "ZrCp2Cl2(g)": -1.2, "ZrCl4(g)": 0.48, "AlCl(g)": 0.31, "AlCl3(g)": 0.083, "AlCp(g)": 0.035, "C2H2(g)": 0.018}, "left_on_each_nm2": {"C*": 0.94, "cyclo[CCCHCHCH]*": 0.69, "CCHCHCC*": 0.6, "C2*": 0.56, "Zr(Cp)*": 0.29}, "one_of_its_routes": "ZrCp2Cl2(g) → 1/2 Zr(Cp)* + 1/2 ZrCl4(g) + 3/2 cyclo[CCCHCHCH]* + 3/2 H2(g)", "steps": [{"step": "ZrCp2Cl2(g) → ZrCp2Cl2*", "values": "as above"}, {"step": "ZrCp2Cl2* → ZrCp2Cl* + Cl*", "values": "as above"}, {"step": "ZrCp2Cl* → ZrCpCl* + (Cp)*", "values": "as above"}, {"step": "ZrCpCl* → Zr(Cp)* + Cl*", "times": "1/2", "values": "as above"}, {"step": "ZrCpCl* → ZrCl* + (Cp)*", "times": "1/2", "note": "Its top is the highest of several saddles.", "rev-vdW-DF2": [1.12, 1.74, -4.5, -1.3, 0.9], "r²SCAN+rVV10": [1.22, 1.88, -6.0, -2.5, -0.1], "optB88-vdW": [1.08, 1.68, -3.8, -0.8, 1.4], "RPBE": [0.94, 1.55, -2.5, 0.3, 2.3], "bonds_at_the_saddle": "Zr–C 4.04 Å", "log10_prefactor": 14.0}, {"step": "(Cp)* → cyclo[CCHCHCHCH]* + H*", "times": "3/2", "values": "as above"}, {"step": "cyclo[CCHCHCHCH]* → cyclo[CCCHCHCH]* + H*", "times": "3/2", "rev-vdW-DF2": [-0.02, 0.97, 3.9, 5.4, 6.5], "r²SCAN+rVV10": [-0.03, 0.94, 4.2, 5.6, 6.7], "optB88-vdW": [0.04, 1.06, 2.9, 4.6, 5.8], "RPBE": [0.32, 1.26, 0.8, 2.8, 4.3], "bonds_at_the_saddle": "C–H 1.59 Å", "log10_prefactor": 14.0}, {"step": "ZrCl* + Cl* → ZrCl2*", "times": "1/2", "rev-vdW-DF2": [-0.1, 0.6, 6.4, 7.6, 8.3], "r²SCAN+rVV10": [-0.11, 0.66, 5.8, 7.0, 7.9], "optB88-vdW": [-0.1, 0.59, 6.5, 7.6, 8.4], "RPBE": [0.0, 0.65, 6.0, 7.2, 8.0], "bonds_at_the_saddle": "Zr–Cl 3.36 Å", "log10_prefactor": 12.8}, {"step": "ZrCl2* + Cl* → ZrCl3*", "times": "1/2", "rev-vdW-DF2": [0.16, 0.55, 6.2, 7.3, 8.0], "r²SCAN+rVV10": [0.21, 0.63, 5.4, 6.6, 7.4], "optB88-vdW": [0.16, 0.54, 6.3, 7.4, 8.1], "RPBE": [0.35, 0.72, 4.5, 5.9, 6.8], "bonds_at_the_saddle": "Zr–Cl 3.37 Å", "log10_prefactor": 12.2}, {"step": "ZrCl3* + Cl* → ZrCl4*", "times": "1/2", "rev-vdW-DF2": [-0.47, 0.5, 7.4, 8.4, 9.0], "r²SCAN+rVV10": [-0.55, 0.57, 6.6, 7.7, 8.5], "optB88-vdW": [-0.49, 0.46, 7.9, 8.7, 9.3], "RPBE": [-0.35, 0.46, 7.9, 8.7, 9.3], "bonds_at_the_saddle": "Zr–Cl 5.70 Å", "log10_prefactor": 12.8}, {"step": "ZrCl4* → ZrCl4(g)", "times": "1/2", "rev-vdW-DF2": [2.44, 2.44, -7.7, -3.3, -0.3], "r²SCAN+rVV10": [2.6, 2.6, -9.4, -4.8, -1.6], "optB88-vdW": [2.44, 2.44, -7.7, -3.3, -0.3], "RPBE": [1.11, 1.11, 6.5, 8.4, 9.7], "log10_prefactor": 18.1}, {"step": "2 H* → H2*", "times": "3/2", "values": "as above"}, {"step": "H2* → H2(g)", "times": "3/2", "values": "as above"}]}, "by_thermodynamics": {"about": "Each reactant's most favourable overall reaction by itself or with the film, whatever its rate, among the calculated solids and this network's gases, by rev-vdW-DF2's free energy at 300 °C.", "ZrCp2Cl2": {"reaction": "38/13 ZrAl3(s) + ZrCp2Cl2(g) → 2.026 Al4C3(s) + 2/3 AlCl3(s) + 51/13 ZrC(s) + 5 H2(g)", "electronic energy, and free energy at 200, 300 and 400 °C with each gas at 1 bar, in eV": {"rev-vdW-DF2": [-3.71, -6.66, -7.0, -7.36], "r²SCAN+rVV10": [-4.16, -7.1, -7.44, -7.8], "optB88-vdW": [-5.11, -8.06, -8.4, -8.76], "RPBE": [0.45, -2.49, -2.83, -3.19]}, "agreement": "The functionals agree on the sign at 300 °C, where they differ by up to 5.57 eV, or 87% of its mean size."}, "Al(CH3)3": {"reaction": "9/13 ZrAl3(s) + Al(CH3)3(g) → 10/13 Al4C3(s) + 9/13 ZrC(s) + 9/2 H2(g)", "electronic energy, and free energy at 200, 300 and 400 °C with each gas at 1 bar, in eV": {"rev-vdW-DF2": [0.05, -2.14, -2.42, -2.72], "r²SCAN+rVV10": [0.12, -2.06, -2.35, -2.65], "optB88-vdW": [-0.24, -2.43, -2.71, -3.01], "RPBE": [1.48, -0.71, -0.99, -1.29]}, "agreement": "The functionals agree on the sign at 300 °C, where they differ by up to 1.72 eV, or 81% of its mean size."}, "H2": "none"}, "decomposition_in_the_gas": {"method": "Single points in Gaussian bases in our DFT code, on PBE0-D3(BJ) structures, for the single steps that a search with the learned potential OrbMol-v2 found likeliest. Saddles have transition-state theory's rates, and bonds that break without one a ceiling, from rejoining at every collision. The rates are for 10 Pa of the vapour in 100 Pa of N2, and are forward ones alone, so less is lost where the products rejoin. Surfaces, chains and routes of several steps aren't counted, and can be far faster. Against 5 measured rates of silanes' and aluminium alkyls' eliminations at high pressure, the rates were off by a mean factor of 18.1 in ωB97M-V, 19.8 in PBE0-D3(BJ) and 86.0 in r²SCAN-D4. As free-energy barriers, in ωB97M-V, 8 differences between them of over 0.2 eV (0.68 on average) were 29% off, and 100% had the right sign. So ωB97M-V missed our pass mark (tenfold, with differences under 50% off and 85% right in sign). No transition metal's rate was checked, nor the slowing at low pressure. These rates aren't in the simulation.", "ZrCp2Cl2": {"fastest_at_400_°C": "ZrCp2Cl2 → ZrCpCl2 + Cp", "log10 of a ceiling on the calculated channels' forward rate per second at 200, 300 and 400 °C": {"ωB97M-V": [-19.7, -12.6, -7.7], "PBE0-D3(BJ)": [-18.7, -11.8, -7.0], "r²SCAN-D4": [-17.4, -10.7, -6.1], "ωB97M(2)": [-21.2, -13.9, -8.8]}}, "Al(CH3)3": {"fastest_at_400_°C": "Al(CH3)3 → Al(CH3)2 + CH3", "log10 of a ceiling on the calculated channels' forward rate per second at 200, 300 and 400 °C": {"ωB97M-V": [-21.6, -14.8, -9.9], "PBE0-D3(BJ)": [-18.9, -12.6, -8.1], "r²SCAN-D4": [-17.6, -11.4, -7.1], "ωB97M(2)": [-21.1, -14.3, -9.6], "CCSD(T)": [-20.3, -13.7, -9.0]}}, "H2": {"fastest_at_400_°C": "H2 → 2 H", "log10 of a ceiling on the calculated channels' forward rate per second at 200, 300 and 400 °C": {"ωB97M-V": [-39.8, -31.6, -25.8], "PBE0-D3(BJ)": [-38.0, -30.1, -24.5], "r²SCAN-D4": [-39.4, -31.3, -25.6], "ωB97M(2)": [-39.8, -31.6, -25.8], "CCSD(T)": [-40.2, -31.9, -26.1]}}}}, "simulated_growth": {"about": "Simulated every 25 °C. Growth is the metal's atoms a nm² in the last cycle, and counts from 0.15. It's unlimited, as in chemical vapour deposition, if it's over 30 or if a dose of the precursor by itself still deposits over a quarter as much after 200 to 1,900 s of it, on the shared steps, which lack any traps or routes that this cycle's add. That deposit may then still be changing, by tenfold or more. What one reactant deposits otherwise is named at about that share, and etching is a net loss of the metal. Such rates assume an endless supply of gas. Self-limited growth needn't be saturated, since the cycle may clear the residues that stop a reactant by itself. A window is where growth is self-limited, the metal's share of the deposit is within 9 at.% of the film's, the precursor doesn't go on depositing with its residues, and no foreign solid is named. One is named only if it's favoured at the end of every dose (in unlimited growth, of the precursor's), among the elements and the incomplete set of compounds, nearly all binary, that were calculated. The face also has to hold over one atom a nm² of each of its foreign elements, even if only in whole ligands, so a solid may be favoured within a window too. Of several, the one that gains most for each of its atoms is named, though another may be more stable. All four functionals put every checked deposition from a halide, a carbonyl or RuO4 too far uphill, by about half of its enthalpy's mean size, so a lack of growth, or etching, may be false even where they agree.", "doubt": "The precursor's carbon has no sink in the model's main runs, so any that stays shuts the face, and limits the growth by assumption. A lack of deposition by the precursor alone, or a window's upper end, is therefore no sign that it's stable. In the other limit, if its carbon can also become graphite with no barrier, which may be too easy, the precursor alone first goes on depositing at 375 °C in rev-vdW-DF2. Only bare C atoms and chains become graphite, so any other fragments can jam the face, and delay that by over 100 K.", "rev-vdW-DF2": {"outcomes": {"50 to 325 °C": "no growth of ZrAl3, with solid ZrC favoured", "350 °C": "no growth of ZrAl3, with solid ZrC favoured; the co-reactant by itself, from the clean face, goes on depositing its own metal", "375 to 400 °C": "no growth of ZrAl3, with solid C favoured; the co-reactant by itself, from the clean face, goes on depositing its own metal", "425 °C": "the cycles deposit an excess of the co-reactant's metal, with solid C favoured; the co-reactant by itself, from the clean face, goes on depositing its own metal", "450 °C": "growth, off the film's composition, with solid C favoured; the co-reactant by itself, from the clean face, goes on depositing its own metal", "475 to 525 °C": "the cycles deposit an excess of the co-reactant's metal, off the film's composition, with solid C favoured; the co-reactant by itself, from the clean face, goes on depositing its own metal", "550 to 650 °C": "the cycles deposit an excess of the co-reactant's metal, off the film's composition; the co-reactant by itself, from the clean face, goes on depositing its own metal"}, "°C": [100, 150, 200, 250, 300, 350, 400], "Zr in a cycle": [0, 0, 0, 0, 0, 0.038, 0.011], "Al in a cycle": [-0.0056, 0, 0, 0, 0, 0.11, 0.035], "Zr from the precursor alone, with no sink for its carbon": [0, 0, 0, 0, 0, 0, 0], "Zr from the precursor alone, if its residues can form solids, and its carbon graphite, with no barrier": [0, 0, 0, 0, 0, 0.055, 0.4], "atoms from Al(CH3)3 alone, in one dose after a long exposure of the clean face": [0, 0, 0, 0, 0, 0.37, 3.7], "still_changing_in_the_last_cycle": "225 and 375 °C", "where_the_film_loses_almost_only_Al,_which_can't_last": "100 and 175 °C", "C left in broken ligands by its first dose": [1.2, 5.5, 6.1, 6.3, 7.2, 9.8, 11], "at_400_°C_where_the_cycles_give_no_growth": {"left_on_each_nm2": {"Al*": 9.4, "Zr(cyclo[CCHCHCHCH])*": 1.7, "Zr(Cp)*": 1.0}, "most_limiting_step": "Zr(cyclo[CCHCHCHCH])* → Zr* + cyclo[CCHCHCHCH]*, in the dose and purge of Al(CH3)3. Its barrier on the bare face is 2.29 eV. Made ten times faster both ways, it raises the growth a few cycles later from 0.011 to 0.097, the most of 36 tried that pile up no residue. Over the last 20 of 200 more cycles the mean growth is 0.097 with that haste, and 0.011 without. It makes a bare adatom, which real growth may not need."}}, "r²SCAN+rVV10": {"outcomes": {"50 °C": "no growth of ZrAl3, with solid ZrH2 favoured", "75 to 175 °C": "no growth of ZrAl3, with solid ZrC favoured", "200 to 250 °C": "no growth of ZrAl3, with solid C favoured", "275 to 300 °C": "no growth of ZrAl3, with solid C favoured; the co-reactant by itself, from the clean face, goes on depositing its own metal", "325 to 400 °C": "the cycles deposit an excess of the co-reactant's metal, with solid C favoured; the co-reactant by itself, from the clean face, goes on depositing its own metal", "425 to 600 °C": "the cycles deposit an excess of the co-reactant's metal, off the film's composition, with solid C favoured; the co-reactant by itself, from the clean face, goes on depositing its own metal", "625 to 650 °C": "the cycles deposit an excess of the co-reactant's metal, off the film's composition; the co-reactant by itself, from the clean face, goes on depositing its own metal"}, "°C": [100, 150, 200, 250, 300, 350, 400], "Zr in a cycle": [0, 0, 0, 0, 0, 0, 0.057], "Al in a cycle": [0, -0.01, 0, 0, 0.14, 7.3, 64], "Zr from the precursor alone, with no sink for its carbon": [0, 0, 0, 0, 0, 0, 0.0058], "Zr from the precursor alone, if its residues can form solids, and its carbon graphite, with no barrier": [0, 0, 0, 0, 0, 0, 0.072], "atoms from Al(CH3)3 alone, in one dose after a long exposure of the clean face": [0, 0, 0, 0.02, 0.77, 8.7, 67], "still_changing_in_the_last_cycle": "300 °C", "where_the_film_loses_almost_only_Al,_which_can't_last": "125 to 150 °C", "C left in broken ligands by its first dose": [0.13, 3.9, 5.9, 5.7, 5.8, 6.6, 8.4], "at_300_°C_where_the_cycles_give_no_growth": {"left_on_each_nm2": {"Al*": 6.2, "Zr(Cp)*": 2.2, "Al(CH3)*": 0.7, "C2H2*": 0.37}, "most_limiting_step": "ZrCp2Cl2* → ZrCp2Cl* + Cl*, in the dose and purge of ZrCp2Cl2. Its barrier on the bare face is 0.43 eV. Made ten times faster both ways, it raises the growth a few cycles later from 1.3e-07 to 1.1e-06, the most of 58 tried that pile up no residue. Over the last 20 of 200 more cycles the mean growth is 1.4e-06 with that haste, and 1.4e-07 without."}}, "optB88-vdW": {"outcomes": {"50 to 325 °C": "no growth of ZrAl3, with solid ZrC favoured", "350 °C": "no growth of ZrAl3, with solid ZrC favoured; the co-reactant by itself, from the clean face, goes on depositing its own metal", "375 to 400 °C": "no growth of ZrAl3, with solid C favoured; the co-reactant by itself, from the clean face, goes on depositing its own metal", "425 °C": "the cycles deposit an excess of the co-reactant's metal, with solid C favoured; the co-reactant by itself, from the clean face, goes on depositing its own metal", "450 °C": "growth, off the film's composition, with solid C favoured; the co-reactant by itself, from the clean face, goes on depositing its own metal", "475 to 550 °C": "the cycles deposit an excess of the co-reactant's metal, off the film's composition, with solid C favoured; the co-reactant by itself, from the clean face, goes on depositing its own metal", "575 to 650 °C": "the cycles deposit an excess of the co-reactant's metal, off the film's composition; the co-reactant by itself, from the clean face, goes on depositing its own metal"}, "°C": [100, 150, 200, 250, 300, 350, 400], "Zr in a cycle": [0, 0, 0, 0, 0, 0.039, 0.02], "Al in a cycle": [-0.018, -0.029, -0.045, -0.005, 0, 0.12, 1.1], "Zr from the precursor alone, with no sink for its carbon": [0, 0, 0, 0, 0, 0.0059, 0], "Zr from the precursor alone, if its residues can form solids, and its carbon graphite, with no barrier": [0, 0, 0, 0, 0, 0.03, 0.0065], "atoms from Al(CH3)3 alone, in one dose after a long exposure of the clean face": [0, -0.018, -0.0053, 0.018, 0, 0.28, 2.9], "still_changing_in_the_last_cycle": "175 to 200 and 250 °C", "where_the_film_loses_almost_only_Al,_which_can't_last": "50 to 150 and 225 °C", "C left in broken ligands by its first dose": [0.13, 2.6, 5.8, 6.4, 7.2, 9.2, 9.5], "at_400_°C_where_the_cycles_give_no_growth": {"left_on_each_nm2": {"Al*": 12, "Zr(Cp)*": 1.6, "Zr(cyclo[CCHCHCHCH])*": 1.1, "C*": 0.19}, "most_limiting_step": "Zr(cyclo[CCHCHCHCH])* → Zr* + cyclo[CCHCHCHCH]*, in the dose and purge of Al(CH3)3. Its barrier on the bare face is 2.25 eV. Made ten times faster both ways, it raises the growth a few cycles later from 0.02 to 0.18, the most of 33 tried that pile up no residue. Over the last 20 of 200 more cycles the mean growth is 0.17 with that haste, and 0.02 without. It makes a bare adatom, which real growth may not need."}}, "RPBE": {"outcomes": {"50 to 150 °C": "no growth of ZrAl3", "175 to 275 °C": "no growth of ZrAl3, with solid ZrC favoured", "300 °C": "no growth of ZrAl3, with solid ZrC favoured; the co-reactant by itself, from the clean face, goes on depositing its own metal", "325 to 350 °C": "no growth of ZrAl3; the co-reactant by itself, from the clean face, goes on depositing its own metal", "375 to 650 °C": "the cycles deposit an excess of the co-reactant's metal; the co-reactant by itself, from the clean face, goes on depositing its own metal"}, "°C": [100, 150, 200, 250, 300, 350, 400], "Zr in a cycle": [0, 0, 0, 0, 0, 0, 0], "Al in a cycle": [0, -0.023, -0.031, 0, 0, 0, 14], "Zr from the precursor alone, with no sink for its carbon": [0, 0, 0, 0, 0, 0, 0], "Zr from the precursor alone, if its residues can form solids, and its carbon graphite, with no barrier": [0, 0, 0, 0, 0, 0, 0], "atoms from Al(CH3)3 alone, in one dose after a long exposure of the clean face": [0, 0, -0.019, 0, 0.28, 3.3, 3.2], "still_changing_in_the_last_cycle": "175 to 225 °C", "where_the_film_loses_almost_only_Al,_which_can't_last": "125 to 150 °C", "C left in broken ligands by its first dose": [0, 0, 0, 0, 0, 0, 0], "at_350_°C_where_the_cycles_give_no_growth": {"left_on_each_nm2": {"Al*": 2.1}}}, "rev-vdW-DF2, if every adsorbate crowds every other": {"50 to 325 °C": "no growth of ZrAl3, with solid ZrC favoured", "350 °C": "no growth of ZrAl3, with solid C favoured", "375 °C": "no growth of ZrAl3, with solid C favoured; the co-reactant by itself, from the clean face, goes on depositing its own metal", "400 to 450 °C": "the cycles deposit an excess of the co-reactant's metal, with solid C favoured; the co-reactant by itself, from the clean face, goes on depositing its own metal", "475 to 525 °C": "the cycles deposit an excess of the co-reactant's metal, off the film's composition, with solid C favoured; the co-reactant by itself, from the clean face, goes on depositing its own metal", "550 °C": "the cycles deposit an excess of the co-reactant's metal, off the film's composition; the co-reactant by itself, from the clean face, goes on depositing its own metal", "575 to 625 °C": "self-limited growth; a dose converts or removes nearly all of the main solid within reach, so the amounts may depend on that assumed depth", "650 °C": "the cycles deposit an excess of the co-reactant's metal, off the film's composition; the co-reactant by itself, from the clean face, goes on depositing its own metal"}, "rev-vdW-DF2, if a metal atom can join or leave the film with one halogen, as at a kink": {"50 to 325 °C": "no growth of ZrAl3, with solid ZrC favoured", "350 °C": "no growth of ZrAl3, with solid ZrC favoured; the co-reactant by itself, from the clean face, goes on depositing its own metal", "375 °C": "growth, with solid ZrC favoured; the co-reactant by itself, from the clean face, goes on depositing its own metal", "400 °C": "no growth of ZrAl3, with solid C favoured; the co-reactant by itself, from the clean face, goes on depositing its own metal", "425 °C": "the cycles deposit an excess of the co-reactant's metal, with solid C favoured; the co-reactant by itself, from the clean face, goes on depositing its own metal", "450 °C": "growth, off the film's composition, with solid C favoured; the co-reactant by itself, from the clean face, goes on depositing its own metal", "475 to 525 °C": "the cycles deposit an excess of the co-reactant's metal, off the film's composition, with solid C favoured; the co-reactant by itself, from the clean face, goes on depositing its own metal", "550 to 650 °C": "the cycles deposit an excess of the co-reactant's metal, off the film's composition; the co-reactant by itself, from the clean face, goes on depositing its own metal"}}, "one_simulated_cycle": {"about": "Cycle 93 of rev-vdW-DF2's simulation at 400 °C, on each nm². Only the largest amounts are given.", "doses": [{"dose": "ZrCp2Cl2", "gases_given_off_less_taken_up": {"H2(g)": 0.15, "AlCl(g)": 0.022, "AlCp(g)": 0.011, "ZrCp2Cl2(g)": -0.011}, "left_after_its_purge": {"Al*": 9.4, "Zr(cyclo[CCHCHCHCH])*": 2.0, "Zr(Cp)*": 0.71}, "change_in_solids": {}}, {"dose": "Al(CH3)3", "gases_given_off_less_taken_up": {"Al(CH3)3(g)": -21, "AlH(CH3)2(g)": 20, "CH3(g)": 14, "C2H2(g)": 1.8, "H2(g)": 0.21, "CH4(g)": 0.0059}, "left_after_its_purge": {"Al*": 9.7, "Zr(cyclo[CCHCHCHCH])*": 2.5, "CCHCHCC*": 0.76, "Zr(Cp)*": 0.25, "C*": 0.22, "C2*": 0.16}, "change_in_solids": {"Al(s)": 0.35}}, {"dose": "H2", "gases_given_off_less_taken_up": {"H2(g)": -1.9, "C2H2(g)": 0.85, "AlCp(g)": 0.68}, "left_after_its_purge": {"Al*": 9.4, "Zr(cyclo[CCHCHCHCH])*": 1.7, "Zr(Cp)*": 1.0}, "change_in_solids": {"Al(s)": -0.33}}]}, "simulated_window_up_to_400_°C": {"rev-vdW-DF2": "none", "r²SCAN+rVV10": "none", "optB88-vdW": "none", "RPBE": "none", "agreement": "No functional has one.", "rev-vdW-DF2, if every adsorbate crowds every other": "none", "rev-vdW-DF2, if a metal atom can join or leave the film with one halogen, as at a kink": "none"}}